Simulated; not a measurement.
{"title": "H₂(g) + Cl* → H* + HCl(g), at a surface Ga atom on GaAs(001)-c(4×4)α", "sort": "exchange with a surface group", "process": "epitaxy on GaAs from the vapour, or its doping, pretreatment or contamination", "equation": "H₂(g) + Cl* → H* + HCl(g)", "surface": "GaAs(001)-c(4×4)α: blocks of three Ga–As dimers on a whole layer of As. It is clean but for the reacting site. The site is the two atoms of one dimer (Ga and As), of which the first bears Cl and the second H. The step takes place at the first of those two atoms. That dimer is the middle one of its block. In the equation, * marks a group on the surface.", "molecules": ["hydrogen"], "series": [{"series": "exchange with a surface group, as the reaction changes (crystal: GaAs; face: (001)-c(4×4)α; cover of the other sites: none; other atom's group: H; at a surface Ga atom)", "what_changes": "the reaction", "here": "H₂(g) + Cl* → H* + HCl(g)"}, {"series": "exchange with a surface group, as the face changes (reaction: H₂(g) + Cl* → H* + HCl(g); crystal: GaAs; cover of the other sites: none; other atom's group: H; at a surface Ga atom)", "what_changes": "the face", "here": "(001)-c(4×4)α"}], "method": {"slab": "The slab has 8 atomic layers, and was built at the bulk's r²SCAN+rVV10 lattice constants. Its lowest two layers are held, as is the underside's ending of H on three dangling bonds in four. The top's reconstruction and cover were chosen, and weren't tested against others. For this record DFT relaxed all but the 28 held atoms of the slab's 76 (Ga₂₇As₃₅H₁₃Cl), in a periodic cell of 11.30 by 11.30 Å at 90° (1.28 nm²) that is 30 Å high.", "dft": "Plane-wave PAW DFT in our DFT code, with a cutoff of 510 eV (around which the plane waves fade out), a 2×2 mesh of k-points shifted from Γ by 0.5 and 0.5 of a step, Gaussian smearing of 0.02 eV and a dipole correction. Each gas is one molecule in a box, at the same cutoff. Structures were converged on r²SCAN+rVV10's own forces, to 0.03 eV/Å unless a doubt says otherwise, by our optimiser, in which a learned potential only chooses the next point. Each energy is then a single point with a search for lower electronic states, magnetic ones included. The values in HSE06-D3(BJ), rev-vdW-DF2 and RPBE are such single points on r²SCAN+rVV10's structures, and not those methods' own minima or saddles. RPBE has no dispersion term, so can put a state that dispersion binds, as it does a large adsorbed molecule, far too high.", "search": "Paths were searched with the potential PET-MAD (PET-MAD-S 1.6, learned from r²SCAN without spin), with D3(BJ) added. From 1 choice of reacting atoms it relaxed 105 poses with the bonds half made, tried to climb from 11 of them to saddles, and drove the bonds from 10 other starts, and found 19 paths, repeats included. 2 of the lowest paths were then tried in DFT. The record gives one that runs downhill from the gas if there is one, and otherwise the lowest, preferring those without side reactions. Each saddle has a negative curvature in DFT, and was followed down on both sides. A lower path, or another reaction altogether, may exist. Any barrier between the gas and the path's start wasn't searched for in DFT.", "zero_point_terms": "They are harmonic, from the vibrations of 8 atoms at and around the reacting bonds, with all the others held. Each is for r²SCAN+rVV10's own states, and needn't suit a method whose value is between others.", "warnings": "The optimiser's points go through the program's interface for dynamics, which can warn of a trajectory's energy whenever the search jumps to an unrelated structure. A real change of electronic state at a given structure shows against its single point, and is then listed as a doubt."}, "known_errors": ["This sort of step hasn't been checked against measurements. Where 17 of our saddles' energies from the gas were set against experiments, mostly for small molecules on silicon and metals, r²SCAN+rVV10 was off by 0.38 eV on average (70% of their mean size), and too low in 16. On the same structures the error was 0.30 eV (55%) in rev-vdW-DF2, 0.28 eV (51%) in RPBE.", "In 94 random steps of this kind, a second search with two to four times the tries found a path more than 0.1 eV lower, or one with no barrier, in 6, where barriers averaged 1.0 eV. Six slower ones hadn't ended, and neither search can find a mechanism that wasn't among its routes.", "On our structures, mostly of non-metals, VASP's single points repeated 133 of r²SCAN+rVV10's barriers to 0.008 eV on average (1% of their mean size), and 159 reaction energies to 0.012 eV (1%). A finer k-mesh moved such values by under 0.01 eV on average (under 1%), and by 0.17 eV at most.", "Energies are electronic ones, extrapolated to no smearing, with no zero-point, thermal or entropy terms and no spin–orbit coupling. They hold for this slab and coverage, and the slab's size wasn't varied for this case."], "reacting_bonds": {"site_and_mechanism": "the molecule's H atom bonds to the surface group's Cl atom, and the rest of the molecule stays on the surface", "bonds_to_form": ["H78–Cl76"], "bonds_to_break": ["H77–H78"], "pairs_that_the_search_drew_together": ["H77–Ga4"], "bonds_free_to_break_or_stay": ["Ga4–Cl76"]}, "outcome": "One saddle was found on the path.", "values": [{"quantity": "barrier", "definition": "The energy of the saddle less that of the adsorbed complex. The path itself starts 0.05 eV above the latter, and no barrier between those two was calculated.", "eV": {"r²SCAN+rVV10": 1.55, "HSE06-D3(BJ)": 1.62, "rev-vdW-DF2": 1.48, "RPBE": 1.58}, "agreement": "The slab's 3 methods with dispersion span 0.14 eV, or 9% of r²SCAN+rVV10's value.", "zero_point_term_to_add_eV": {"r²SCAN+rVV10": -0.02}}, {"quantity": "saddle's energy from the gas", "definition": "The energy of the saddle less that of the reactants apart. It's negative where the saddle lies below the gas's level.", "eV": {"r²SCAN+rVV10": 1.47, "HSE06-D3(BJ)": 1.51, "rev-vdW-DF2": 1.42, "RPBE": 1.61}, "agreement": "The slab's 3 methods with dispersion agree on the sign, and span 0.09 eV, or 6% of r²SCAN+rVV10's value. RPBE, without dispersion, has the same sign as r²SCAN+rVV10.", "zero_point_term_to_add_eV": {"r²SCAN+rVV10": 0.05}}, {"quantity": "reverse barrier", "definition": "The energy of the saddle less that of the path's end.", "eV": {"r²SCAN+rVV10": 0.58, "HSE06-D3(BJ)": 0.69, "rev-vdW-DF2": 0.53, "RPBE": 0.59}, "agreement": "The slab's 3 methods with dispersion span 0.16 eV, or 28% of r²SCAN+rVV10's value.", "zero_point_term_to_add_eV": {"r²SCAN+rVV10": -0.04}}, {"quantity": "largest rise", "definition": "Each method's own largest rise from one state to a later one, between the reactants and the products, among the states that it calculated. In r²SCAN+rVV10 it's from the adsorbed complex to the saddle.", "eV": {"r²SCAN+rVV10": 1.55, "HSE06-D3(BJ)": 1.62, "rev-vdW-DF2": 1.48, "RPBE": 1.61}, "agreement": "The slab's 3 methods with dispersion span 0.14 eV, or 9% of r²SCAN+rVV10's value.", "zero_point_term_to_add_eV": {"r²SCAN+rVV10": -0.02}}, {"quantity": "adsorption energy", "definition": "The energy of the adsorbed complex less that of the reactants apart. It's negative where the gas binds, before it reacts. Only places near the reacting sites were searched.", "eV": {"r²SCAN+rVV10": -0.09, "HSE06-D3(BJ)": -0.11, "rev-vdW-DF2": -0.07, "RPBE": 0.03}, "agreement": "The slab's 3 methods with dispersion agree on the sign, and span 0.04 eV.", "zero_point_term_to_add_eV": {"r²SCAN+rVV10": 0.07}}, {"quantity": "reaction energy", "definition": "The energy of the products apart less that of the reactants apart. It's negative where the step releases energy. The surface after was relaxed from this path's end, and may not be in its lowest form.", "eV": {"r²SCAN+rVV10": 1.05, "HSE06-D3(BJ)": 1.03, "rev-vdW-DF2": 1.02, "RPBE": 0.89}, "agreement": "The slab's 3 methods with dispersion agree on the sign, and span 0.03 eV, or 3% of r²SCAN+rVV10's value. RPBE, without dispersion, has the same sign as r²SCAN+rVV10.", "zero_point_term_to_add_eV": {"r²SCAN+rVV10": 0.06}}, {"quantity": "reaction energy before anything leaves", "definition": "The energy of the path's end less that of the reactants apart.", "eV": {"r²SCAN+rVV10": 0.89, "HSE06-D3(BJ)": 0.82, "rev-vdW-DF2": 0.89, "RPBE": 1.02}, "agreement": "The slab's 3 methods with dispersion agree on the sign, and span 0.07 eV, or 8% of r²SCAN+rVV10's value. RPBE, without dispersion, has the same sign as r²SCAN+rVV10.", "zero_point_term_to_add_eV": {"r²SCAN+rVV10": 0.09}}, {"quantity": "desorption energy of what leaves", "definition": "The energy of the products apart less that of the path's end. It includes the surface's relaxation afterwards, and no barrier to it was searched for.", "eV": {"r²SCAN+rVV10": 0.16, "HSE06-D3(BJ)": 0.21, "rev-vdW-DF2": 0.14, "RPBE": -0.13}, "agreement": "The slab's 3 methods with dispersion agree on the sign, and span 0.07 eV, or 44% of r²SCAN+rVV10's value. RPBE, without dispersion, has the opposite sign to r²SCAN+rVV10.", "zero_point_term_to_add_eV": {"r²SCAN+rVV10": -0.03}}], "rate_constants": {"about": "log₁₀ of rates in s⁻¹ over one saddle at one site, by harmonic transition-state theory. Each takes its method's energies, and r²SCAN+rVV10's quantum vibrations of the atoms that the zero-point terms cover, with those under 50 cm⁻¹ raised to that. The spread is that of the methods with dispersion. It isn't the whole error, since tunnelling, other paths, anharmonic motion and the other atoms' entropy are left out. None is given where a barrier is too low for the theory, or from a molecule that the method binds by under 3kT. They haven't been checked against measurements, and aren't rates of growth or etching.", "tables": [{"of": "From the gas over the saddle. It's for a free site and an ideal gas at 1 Torr, and holds while adsorbed molecules mostly desorb again. None is given where they would mostly fill the site.", "rates": [{"celsius": 400, "log10_per_second": {"r²SCAN+rVV10": -6.5, "HSE06-D3(BJ)": -6.8, "rev-vdW-DF2": -6.1, "RPBE": -7.6}, "spread_in_decades": 0.7}, {"celsius": 550, "log10_per_second": {"r²SCAN+rVV10": -4.5, "HSE06-D3(BJ)": -4.8, "rev-vdW-DF2": -4.2, "RPBE": -5.4}, "spread_in_decades": 0.6}, {"celsius": 700, "log10_per_second": {"r²SCAN+rVV10": -3.1, "HSE06-D3(BJ)": -3.3, "rev-vdW-DF2": -2.8, "RPBE": -3.9}, "spread_in_decades": 0.5}]}, {"of": "Backwards from the path's end over the saddle. The molecule can desorb instead, so this doesn't rank gases by how readily they react.", "rates": [{"celsius": 400, "log10_per_second": {"r²SCAN+rVV10": null, "HSE06-D3(BJ)": 7.3, "rev-vdW-DF2": null, "RPBE": null}}]}]}, "states": {"about": "All of these are r²SCAN+rVV10's, unless a key names another method. An atom's number is its place in the cell, and a bonded neighbour is any atom within about 1.3 times the sum of the covalent radii, which at a saddle can be a mere contact. Energies count from the surface before the step, with any arriving gas far away. An imaginary wavenumber is from DFT's curvature along a direction that the optimiser's model gave, so its size is a lower limit. Stiff vibrations are the harmonic ones above 1300 cm⁻¹, of the atoms around the reacting bonds alone. Bader's charges are left out where their basins were doubtful, and on a slab with covalent bonds between like atoms, where their signs can mislead. Löwdin's are on another scale, and are too positive by the electrons that their orbitals miss, as their mean shows. A slab's gap and edges are those of the whole thin slab at its k-points, surface states and underside included, so they aren't the material's own. Those points omit Γ, so they can overstate even the slab's gap, and serve only to compare states. Where a molecule has no bound empty level, its LUMO is a state of its box. The dipole is the whole cell's, and is positive where its positive end is on top.", "in_order": [{"state": "the surface before the step", "is": "a minimum", "lengths_Å": {"Ga4–Cl76": 2.16}, "stiff_vibrations_per_cm": [2181], "bonded_neighbours_Å": {"Ga4": "Cl76 2.16, As11 2.43, As10 2.43, As6 2.59", "Cl76": "Ga4 2.16"}, "loewdin_charges_e": {"Ga4": 0.31, "Cl76": -0.27, "mean of all atoms": 0.03}, "gap_eV": {"r²SCAN+rVV10": 1.05, "HSE06-D3(BJ)": 1.5}, "band_edges_from_the_vacuum_eV": {"r²SCAN+rVV10": {"highest_filled": -5.29, "lowest_empty": -4.25}, "HSE06-D3(BJ)": {"highest_filled": -5.51, "lowest_empty": -4.01}}, "dipole_e_Å": -0.41}, {"state": "the arriving gas", "is": "a molecule of H₂", "lengths_Å": {"H77–H78": 0.74}, "stiff_vibrations_per_cm": [4431], "bonded_neighbours_Å": {"H77": "H78 0.74", "H78": "H77 0.74"}, "loewdin_charges_e": {"H77": 0.04, "H78": 0.04, "mean of all atoms": 0.04}, "homo_lumo_gap_eV": {"r²SCAN+rVV10": 10.91, "HSE06-D3(BJ)": 11.48}}, {"state": "the adsorbed complex", "is": "a minimum off the path, the lowest that was found with the gas whole, which may lie at another site", "energy_eV": -0.09, "lengths_Å": {"H77–H78": 0.75, "H77–Ga5": 2.72, "H78–Ga5": 2.81}, "stiff_vibrations_per_cm": [2181, 4327], "bonded_neighbours_Å": {"Ga5": "As13 2.38, As11 2.41, As1 2.51", "H77": "H78 0.75", "H78": "H77 0.75"}, "loewdin_charges_e": {"Ga5": 0.22, "H77": 0.05, "H78": 0.06, "mean of all atoms": 0.03}, "gap_eV": {"r²SCAN+rVV10": 1.06, "HSE06-D3(BJ)": 1.51}, "dipole_e_Å": -0.36}, {"state": "the path's start", "is": "a minimum", "energy_eV": -0.04, "lengths_Å": {"H78–Cl76": 3.13, "H77–H78": 0.74, "H77–Ga4": 4.68, "Ga4–Cl76": 2.16}}, {"state": "the saddle", "is": "a saddle", "energy_eV": 1.47, "lengths_Å": {"H78–Cl76": 1.54, "H77–H78": 1.1, "H77–Ga4": 1.68, "Ga4–Cl76": 2.5}, "angles_deg": {"H77–H78–Cl76": 153, "Ga4–Cl76–H78": 50}, "imaginary_wavenumber_per_cm": 884, "stiff_vibrations_per_cm": [1382, 1681, 2128], "bonded_neighbours_Å": {"Ga4": "H77 1.68, H78 1.91, As11 2.38, As10 2.38, Cl76 2.50", "Cl76": "H78 1.54, Ga4 2.50", "H77": "Ga4 1.68", "H78": "Cl76 1.54, Ga4 1.91"}, "loewdin_charges_e": {"Ga4": 0.36, "Cl76": -0.21, "H77": -0.06, "H78": 0.23, "mean of all atoms": 0.03}, "gap_eV": {"r²SCAN+rVV10": 1.18, "HSE06-D3(BJ)": 1.63}, "dipole_e_Å": -0.15, "other_bonds_since_the_reactants": "Ga4–As6 parted"}, {"state": "the path's end", "is": "a minimum", "energy_eV": 0.89, "lengths_Å": {"H78–Cl76": 1.28, "H77–H78": 2.31, "H77–Ga4": 1.55, "Ga4–Cl76": 3.59}, "stiff_vibrations_per_cm": [1949, 2170, 2927], "bonded_neighbours_Å": {"Ga4": "H77 1.55, As11 2.44, As10 2.44, As6 2.61", "Cl76": "H78 1.28", "H77": "Ga4 1.55", "H78": "Cl76 1.28"}, "loewdin_charges_e": {"Ga4": 0.16, "Cl76": -0.15, "H77": -0.1, "H78": 0.27, "mean of all atoms": 0.03}, "gap_eV": {"r²SCAN+rVV10": 1.04, "HSE06-D3(BJ)": 1.49}, "dipole_e_Å": -0.03}, {"state": "the surface after the step", "is": "a minimum", "lengths_Å": {"H77–Ga4": 1.54}, "stiff_vibrations_per_cm": [1976, 2172], "bonded_neighbours_Å": {"Ga4": "H77 1.54, As10 2.44, As11 2.44, As6 2.61", "H77": "Ga4 1.54"}, "loewdin_charges_e": {"Ga4": 0.18, "H77": -0.07, "mean of all atoms": 0.03}, "gap_eV": {"r²SCAN+rVV10": 1.05, "HSE06-D3(BJ)": 1.5}, "band_edges_from_the_vacuum_eV": {"r²SCAN+rVV10": {"highest_filled": -4.91, "lowest_empty": -3.86}, "HSE06-D3(BJ)": {"highest_filled": -5.12, "lowest_empty": -3.62}}, "dipole_e_Å": -0.14}, {"state": "the leaving gas", "is": "a molecule of HCl", "lengths_Å": {"H78–Cl76": 1.28}, "stiff_vibrations_per_cm": [2971], "bonded_neighbours_Å": {"Cl76": "H78 1.28", "H78": "Cl76 1.28"}, "loewdin_charges_e": {"Cl76": -0.19, "H78": 0.28, "mean of all atoms": 0.05}, "homo_lumo_gap_eV": {"r²SCAN+rVV10": 7.77, "HSE06-D3(BJ)": 8.29}}]}, "structures": {"about": "Positions in Å of the reacting groups and the atoms that hold them, with the vacuum along +z. The slab is periodic in its plane, so two bonded atoms may be printed a cell apart. The minima and saddles are r²SCAN+rVV10's.", "the path's start": "Ga4 6.20 6.20 16.66; As6 8.03 8.03 16.45; As10 7.14 4.33 15.43; As11 4.33 7.14 15.43; Cl76 5.98 5.94 18.80; H77 6.73 9.53 19.91; H78 6.70 8.79 19.89", "the saddle": "Ga4 5.79 5.79 16.60; As6 8.43 8.43 16.78; As10 7.15 4.26 15.39; As11 4.26 7.15 15.39; Cl76 4.49 4.49 18.29; H77 6.30 6.30 18.12; H78 5.56 5.56 18.48", "the path's end": "Ga4 6.22 6.22 16.77; As6 8.05 8.05 16.44; As10 7.12 4.37 15.46; As11 4.37 7.12 15.46; Cl76 3.91 4.04 18.43; H77 6.17 6.16 18.31; H78 4.63 4.70 19.25"}, "run_times": ["relaxations with the learned potential PET-MAD and D3(BJ) (76 atoms): 27 s on 8 vCPUs (AMD EPYC).", "search for the step's paths with the learned potential PET-MAD and D3(BJ) (78 atoms): 489 s on 16 vCPUs (Intel Xeon).", "r²SCAN+rVV10 relaxation in our DFT code, with the learned potential PET-MAD choosing the steps, 5 runs (76 to 78 atoms): 121 to 282 s each on 16 vCPUs (Intel Xeon).", "r²SCAN+rVV10 single point in our DFT code, with a search for lower electronic states, 8 runs (76 to 78 atoms): 137 to 530 s each on 16 vCPUs (AMD EPYC, Intel Xeon, Intel Xeon 6975P-C).", "r²SCAN+rVV10 relaxation of a molecule in our DFT code, with the learned potential PET-MAD choosing the steps, 2 runs (2 atoms): 15 to 41 s each on 8 vCPUs (AMD EPYC, Intel Xeon).", "r²SCAN+rVV10 single point of a molecule in our DFT code, with a search for lower electronic states, 2 runs (2 atoms): 17 to 18 s each on 8 vCPUs (AMD EPYC).", "r²SCAN+rVV10 search for saddles and their ends in our DFT code, with the learned potential PET-MAD choosing the steps (78 atoms): 1,070 s on 16 vCPUs (AMD EPYC).", "rev-vdW-DF2 single point of a molecule in our DFT code, with a search for lower electronic states, 2 runs (2 atoms): 9 to 12 s each on 8 vCPUs (AMD EPYC).", "RPBE single point of a molecule in our DFT code, with a search for lower electronic states, 2 runs (2 atoms): 6 to 7 s each on 8 vCPUs (AMD EPYC).", "HSE06-D3(BJ) single point of a molecule in our DFT code, with a search for lower electronic states, 2 runs (2 atoms): 9 to 15 s each on 8 vCPUs (AMD EPYC, AMD EPYC 9755).", "rev-vdW-DF2 single point in our DFT code, with a search for lower electronic states (76 atoms): 184 s on 16 vCPUs (AMD EPYC).", "RPBE single point in our DFT code, with a search for lower electronic states (76 atoms): 113 s on 16 vCPUs (AMD EPYC).", "HSE06-D3(BJ) single point in our DFT code, with a search for lower electronic states (76 atoms): 728 s on 16 vCPUs (AMD EPYC).", "rev-vdW-DF2 single points on 4 structures in our DFT code, with a search for lower electronic states (78 atoms): 648 s on 16 vCPUs (AMD EPYC).", "RPBE single points on 4 structures in our DFT code, with a search for lower electronic states (78 atoms): 903 s on 16 vCPUs (AMD EPYC 9755).", "HSE06-D3(BJ) single points on 4 structures in our DFT code, with a search for lower electronic states (78 atoms): 2,754 s on 16 vCPUs (AMD EPYC).", "r²SCAN+rVV10 force constants by finite differences in our DFT code, 5 runs (76 to 78 atoms): 895 to 2,120 s each on 16 vCPUs (AMD EPYC, AMD EPYC 9755, Intel Xeon).", "r²SCAN+rVV10 force constants by finite differences in our DFT code, 2 runs (2 atoms): 22 to 47 s each on 8 vCPUs (AMD EPYC, AMD EPYC 9755)."]}